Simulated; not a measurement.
{"formula": "NaAuO2", "space_group": "Cmcm", "property": "electronic permittivity and Born charges", "method": {"name": "HSE06 perturbation theory, with the ions held, on the structure from r²SCAN", "program": "dft", "known_error": "In our tests of HSE06 on 19 crystals without moments, the electronic permittivity was typically 2% from the measured one, and at worst 35% too low."}, "notes": ["The indices and the reflectance, at normal incidence, hold well below the gap and above the vibrations, and the polarisability is by Clausius and Mossotti's relation. A single permittivity is a mean over directions, and the single index and the reflectance follow from the mean electronic permittivity. The principal indices are listed lowest first, and the birefringence is their spread.", "Tensors have x along a and y in the plane of a and b, and a Born tensor is that of the atom at its site's listed position, with a row for each direction of the field.", "The structure's stability wasn't tested in HSE06.", "The values leave out spin–orbit coupling.", "The remaining notes are on the crystal's structure and ground state.", "A real form can lie above another if it is made at high pressure or temperature. DFT can also misrank two forms, as r²SCAN puts rutile above anatase, and hcp Co above bcc.", "In our tests on compounds of Rh, Ir, Pd, Pt or Au with oxygen or a halogen, the gap in r²SCAN was typically 30 to 50% narrower than HSE06's, which may itself be too wide."], "caution": "Some of these results are doubtful; see the notes after them.", "values": {"electronic_permittivity": 3.81, "refractive_index": 1.95, "principal_refractive_indices": [1.637, 1.761, 2.379], "birefringence": 0.741, "reflectance_below_the_gap": 0.104, "electronic_polarisability_Å3_per_formula_unit": 6.78, "electronic_permittivity_tensor": [[2.68, 0, 0], [0, 3.1, 0], [0, 0, 5.66]], "born_charges_e": [{"site": "Na", "mean": 1.23, "tensor": [[1.05, 0, 0], [0, 1.55, 0], [0, 0, 1.09]]}, {"site": "Au", "mean": 2.13, "tensor": [[0.3, 0, 0], [0, 1.28, 0], [0, 0, 4.8]]}, {"site": "O", "mean": -1.68, "tensor": [[-0.68, 0, 0], [0, -1.42, 0.03], [0, -0.08, -2.94]]}]}, "structure": {"cell": {"a": 3.549, "b": 11.238, "c": 5.885}, "sites": [["Na", "4c", 0, 0.2163, 0.25], ["Au", "4c", 0, 0.4967, 0.25], ["O", "8f", 0, 0.3786, 0.5069]], "relaxed_in": "r²SCAN", "starting_structure": "a calculated one from the Materials Project"}, "ground_state": {"method": "r²SCAN", "program": "dft", "energy_above_hull_meV_per_atom": 51, "magnetic_order": "none"}, "notes_on_the_results": {"notes": ["Where the gap without exact exchange is narrow or closed, as it is here, HSE06's electronic permittivity can be far off.", "The remaining notes are on the crystal's structure and ground state.", "The crystal lies 51 meV per atom above another structure of this formula, one built by analogy with a form of NaAuSe₂, in space group P2_1/c."]}, "run_times": {"this_property": ["HSE06 single point (8 atoms, 45 k-points): 8 s on 16 vCPUs (AMD EPYC).", "HSE06 DFPT permittivity and Born charges with their ground state (8 atoms, 45 k-points, further k-points of its own for the field's response): 29 s on 16 vCPUs (AMD EPYC).", "Together these used 9.9 vCPU-minutes."]}}